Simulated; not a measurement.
{"formula": "LiCl", "space_group": "Fm-3m", "property": "relaxed structure and ground state", "method": {"name": "LAK", "program": "VASP 6.6.1", "in_general": "The crystal is relaxed with density functional theory in VASP, a plane-wave PAW code, using LAK, a meta-GGA functional, with spin. DFT starts from a learned potential's guess (PET-MAD or PET-OMat) where that lies near the starting structure, and from the starting structure too where the guess goes far. A few collinear magnetic orders are tried wherever a moment survives, and the relaxation keeps the starting symmetry unless such an order lowers it. All this is at 0 K, for perfectly ordered crystals, without zero-point energy, spin–orbit coupling, a Hubbard U or long-range dispersion forces. VASP gives the energies, forces and stresses, and our own optimiser moves the atoms and the cell, with the stress corrected for the finite cutoff."}, "values": {"volume_Å3_per_atom": 16.96, "density_g_per_cm3": 2.07, "formation_energy_eV_per_atom": -2.145, "band_gap_eV": 7.59, "least_direct_gap_eV": 7.59, "magnetic_order": "none"}, "structure": {"cell": {"a": 5.139}, "sites": [["Li", "4a", 0, 0, 0], ["Cl", "4b", 0.5, 0.5, 0.5]], "relaxed_in": "LAK", "starting_structure": "a measured one from the Crystallography Open Database", "before_relaxation": {"space_group": "Fm-3m", "cell": {"a": 5.143}, "sites": [["Li", "4a", 0, 0, 0], ["Cl", "4b", 0.5, 0.5, 0.5]]}}, "measured": ["Measured at an unlisted temperature: a = 5.143 Å (Physikalische Zeitschrift 24, 209, 1923; COD 1010326). Cells that old were often given in kX units, and so may be 0.2% too short. The relaxed volume is 0.2% smaller."], "notes_on_the_results": {"notes": ["Relaxed LiCl: space group Fm-3m, 2 atoms in the primitive cell, 16.96 Å³ per atom, 2.07 g/cm³", "Neighbours: Li has 6 Cl at 2.57 Å [LiCl₆ octahedron]. Cl has 6 Li at 2.57 Å. The shortest Li–Li distance is 3.63 Å.", "Formation energy: −2.145 eV per atom, from bcc Li (space group Im-3m) and Cl₂ molecules.", "Magnetism: no moments survive from a start with parallel spins.", "Band gap (LAK): 7.59 eV, direct, at Γ."]}, "run_times": {"this_calculation": ["VASP, LAK single point, 2 runs (2 atoms): 15 s (5×5×5 k-mesh, spin-polarised, light settings) and 27 s (8×8×8 k-mesh) on 4 vCPUs (AMD EPYC).", "The learned potential PET-OMat, finite-difference Hessian to precondition DFT's relaxation (2 atoms): 8 s on 4 vCPUs (AMD EPYC).", "VASP, LAK relaxation (2 atoms, 5×5×5 k-mesh, 3 steps): 41 s on 4 vCPUs (AMD EPYC).", "VASP, LAK single point with band energies (2 atoms, 7×7×7 k-mesh, bands at 81 k-points): 73 s on 4 vCPUs (AMD EPYC).", "Together these used 11 vCPU-minutes."]}}